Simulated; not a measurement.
{"material": "CdPSe₃ on HfNI", "family": "stacked monolayers of unlike semiconductors", "design": {"first": "HfNI", "second": "CdPSe3"}, "what": "The band offsets of one monolayer on another. The barrier for an electron is the second sheet's conduction edge less the first's, and for a hole the first's valence edge less the second's. Where a sheet's two faces are of different elements, the one named last faces the other sheet. A polar sheet's free structure may be given either way up. No sheet's stability was tested. Structures are Cartesian, in Å.", "method": "Each free sheet is relaxed in r²SCAN+rVV10 within its structure type, after a rough relaxation in PBEsol. Its band edges against the vacuum are HSE06's, with r²SCAN's shift by spin–orbit coupling. A slightly strained common cell, relaxed in r²SCAN+rVV10, adds the dipole that joining makes. It stands for a twisted or incommensurate stack, on which the spacing and binding depend. The sheets' mixing of states and screening of each other are left out, as are excitons, and an alloy is one ordered cell. All is in VASP, without spin polarisation.", "check_against_measurements": {"summary": "No barrier for electrons was scored against a measurement in this family. Five between dichalcogenides of Mo, W or Pt were missed by 0.07 eV on average (Baranowski 2017, Li 2021, Catanzaro 2023, Zhao 2024, Zhang 2025). The one that was found for another sheet, from MoS₂ into BN, is converted from two measurements for holes that disagree (Xing 2020, Huberich 2026), and the calculation is 1.3 eV under their mean. The barrier for holes failed its check, mostly through doubtful measurements that it missed by up to 2.8 eV, as from WSe₂ into SnS₂ (Zribi 2019). It was 0.4 to 0.5 eV too small into BN from three dichalcogenides (Ulstrup 2019, Sushko 2020, Magorrian 2022), and 0.4 too large from MoSe₂ into PbI₂ (Xiao 2020). From WS₂ into GaS it is 0.97 eV, against 0.58 for stoichiometric GaS and 0.92 for a sulphur-poor film (Lu 2021). The least change below is a guess from those misses. No binding energy was checked.", "properties": {"barrier for electrons": {"bar": "unchecked", "least_change_taken_as_resolved": "0.6 eV"}}, "failed": {"barrier for holes": "an error in a change of 1.12 eV, against a bar of 0.35 and 1.07 for predicting no change, mostly through three doubtful measurements among nine"}}, "caution": "Some of these results are doubtful; see the notes after them.", "first": {"name": "HfNI", "formula": "HfNI", "structure_type": "like β-ZrNCl", "edges_against_the_facing_vacuum_eV": {"r2SCAN": {"valence": -5.295, "conduction": -4.023}, "HSE06": {"valence": -5.589, "conduction": -3.805}, "HSE06_with_spin_orbit_shift": {"valence": -5.179, "conduction": -3.813}}, "edges_in_this_cell's_zone": ["Γ", "K"], "gap_eV": 1.367, "least_direct_gap_eV": 2.448, "vacuum_rise_from_far_to_facing_side_eV": 0.0, "before_relaxing": {"symbols": ["I", "Hf", "N", "N", "Hf", "I"], "cell": [[3.62, 0.0, 0.0], [-1.81, 3.135012, 0.0], [0.0, 0.0, 21.151908]], "positions": [[1.81, 1.045004, 7.0], [0.0, 0.0, 9.275954], [-0.0, 2.090008, 9.725954], [0.0, 0.0, 11.425954], [-0.0, 2.090008, 11.875954], [1.81, 1.045004, 14.151908]]}, "relaxed": {"symbols": ["I", "Hf", "N", "N", "Hf", "I"], "cell": [[3.686929, 0.0, 0.0], [-1.843465, 3.192975, 0.0], [0.0, 0.0, 20.91939]], "positions": [[1.843465, 1.064325, 7.0], [0.0, -0.0, 9.194117], [0.0, 2.12865, 9.592948], [0.0, -0.0, 11.326442], [0.0, 2.12865, 11.725273], [1.843465, 1.064325, 13.91939]]}}, "second": {"name": "CdPSe3", "formula": "CdPSe3", "structure_type": "a honeycomb of cations around pairs of P, like FePS₃", "edges_against_the_facing_vacuum_eV": {"r2SCAN": {"valence": -5.884, "conduction": -4.01}, "HSE06": {"valence": -6.225, "conduction": -3.851}, "HSE06_with_spin_orbit_shift": {"valence": -6.217, "conduction": -3.848}}, "edges_in_this_cell's_zone": ["K", "Γ"], "gap_eV": 2.368, "least_direct_gap_eV": 2.608, "vacuum_rise_from_far_to_facing_side_eV": 0.0, "before_relaxing": {"symbols": ["Cd", "Cd", "Se", "Se", "Se", "Se", "Se", "Se", "P", "P"], "cell": [[6.65399, 0.0, 0.0], [-3.326995, 5.762524, 0.0], [0.0, 0.0, 17.541777]], "positions": [[0.0, 0.0, 8.876897], [3.326995, 1.920841, 8.66488], [-1.003358, 1.968342, 7.0], [1.120682, 2.036079, 10.541777], [-1.120682, 5.647286, 7.0], [-2.124039, 3.773946, 10.541777], [1.003358, 5.715023, 10.541777], [2.124039, 3.90942, 7.0], [0.0, 3.841683, 7.637101], [0.0, 3.841683, 9.904676]]}, "relaxed": {"symbols": ["Cd", "Cd", "Se", "Se", "Se", "Se", "Se", "Se", "P", "P"], "cell": [[6.523914, 1e-06, 0.0], [-3.261958, 5.649875, 0.0], [0.0, 0.0, 17.546954]], "positions": [[0.0, 0.0, 8.832811], [3.261957, 1.883292, 8.714143], [-1.013118, 1.935481, 7.0], [1.079222, 1.973647, 10.546954], [-1.079223, 5.559521, 7.0], [-2.09234, 3.728418, 10.546954], [1.013117, 5.597686, 10.546954], [2.09234, 3.804749, 7.0], [-0.0, 3.766584, 7.644017], [-0.0, 3.766584, 9.902937]]}}, "alignment": "type II, with electrons in CdPSe₃ and holes in HfNI, 1.36 eV apart", "barriers_from_first_into_second_eV": {"electron": -0.005, "hole": 1.007}, "stack": {"principal_strains": [[-0.0092, -0.0092], [0.0095, 0.0095]], "spacing_A": 3.687, "rigid_binding_meV_per_A2": 13.83, "rise_of_second_sheet_by_the_dipole_eV": 0.031, "before_relaxing": {"symbols": ["I", "Hf", "N", "N", "Hf", "I", "I", "Hf", "N", "N", "Hf", "I", "I", "Hf", "N", "N", "Hf", "I", "I", "Hf", "N", "N", "Hf", "I", "I", "Hf", "N", "N", "Hf", "I", "I", "Hf", "N", "N", "Hf", "I", "I", "Hf", "N", "N", "Hf", "I", "I", "Hf", "N", "N", "Hf", "I", "I", "Hf", "N", "N", "Hf", "I", "I", "Hf", "N", "N", "Hf", "I", "I", "Hf", "N", "N", "Hf", "I", "I", "Hf", "N", "N", "Hf", "I", "I", "Hf", "N", "N", "Hf", "I", "Cd", "Cd", "Se", "Se", "Se", "Se", "Se", "Se", "P", "P", "Cd", "Cd", "Se", "Se", "Se", "Se", "Se", "Se", "P", "P", "Cd", "Cd", "Se", "Se", "Se", "Se", "Se", "Se", "P", "P", "Cd", "Cd", "Se", "Se", "Se", "Se", "Se", "Se", "P", "P"], "cell": [[13.171193, 0.0, 0.0], [-6.585598, 11.406588, 0.0], [0.0, 0.0, 27.940344]], "positions": [[1.519751, 9.066775, 7.0], [3.039505, 10.529158, 9.194117], [3.546089, 8.481822, 9.592948], [3.039505, 10.529158, 11.326442], [3.546089, 8.481822, 11.725273], [1.519751, 9.066775, 13.91939], [4.052673, 6.434486, 7.0], [5.572427, 7.896869, 9.194117], [6.079011, 5.849532, 9.592948], [5.572427, 7.896869, 11.326442], [6.079011, 5.849532, 11.725273], [4.052673, 6.434486, 13.91939], [6.585595, 3.802196, 7.0], [8.105349, 5.264579, 9.194117], [8.611933, 3.217243, 9.592948], [8.105349, 5.264579, 11.326442], [8.611933, 3.217243, 11.725273], [6.585595, 3.802196, 13.91939], [9.118517, 1.169906, 7.0], [10.638271, 2.63229, 9.194117], [11.144855, 0.584953, 9.592948], [10.638271, 2.63229, 11.326442], [11.144855, 0.584953, 11.725273], [9.118517, 1.169906, 13.91939], [-2.026339, 8.189345, 7.0], [-0.506586, 9.651728, 9.194117], [-1e-06, 7.604392, 9.592948], [-0.506586, 9.651728, 11.326442], [-1e-06, 7.604392, 11.725273], [-2.026339, 8.189345, 13.91939], [0.506583, 5.557056, 7.0], [2.026336, 7.019439, 9.194117], [2.532921, 4.972102, 9.592948], [2.026336, 7.019439, 11.326442], [2.532921, 4.972102, 11.725273], [0.506583, 5.557056, 13.91939], [3.039505, 2.924766, 7.0], [4.559258, 4.387149, 9.194117], [5.065843, 2.339813, 9.592948], [4.559258, 4.387149, 11.326442], [5.065843, 2.339813, 11.725273], [3.039505, 2.924766, 13.91939], [5.572427, 0.292476, 7.0], [7.09218, 1.75486, 9.194117], [1.013167, 11.114112, 9.592948], [7.09218, 1.75486, 11.326442], [1.013167, 11.114112, 11.725273], [5.572427, 0.292476, 13.91939], [7.598763, 7.311915, 7.0], [-4.052676, 8.774299, 9.194117], [-3.546092, 6.726962, 9.592948], [-4.052676, 8.774299, 11.326442], [-3.546092, 6.726962, 11.725273], [7.598763, 7.311915, 13.91939], [10.131685, 4.679626, 7.0], [-1.519754, 6.142009, 9.194117], [-1.01317, 4.094673, 9.592948], [-1.519754, 6.142009, 11.326442], [-1.01317, 4.094673, 11.725273], [10.131685, 4.679626, 13.91939], [-0.506585, 2.047336, 7.0], [1.013168, 3.509719, 9.194117], [1.519752, 1.462383, 9.592948], [1.013168, 3.509719, 11.326442], [1.519752, 1.462383, 11.725273], [-0.506585, 2.047336, 13.91939], [-4.559261, 10.821635, 7.0], [3.54609, 0.87743, 9.194117], [-2.532923, 10.236682, 9.592948], [3.54609, 0.87743, 11.326442], [-2.532923, 10.236682, 11.725273], [-4.559261, 10.821635, 13.91939], [5.065841, 9.944205, 7.0], [0.0, 0.0, 9.194117], [7.092179, 9.359252, 9.592948], [0.0, 0.0, 11.326442], [7.092179, 9.359252, 11.725273], [5.065841, 9.944205, 13.91939], [-2.982799, 5.873294, 19.107533], [10.188394, 2.071098, 19.226201], [-0.779427, 5.782085, 20.940344], [-1.802123, 3.93367, 17.39339], [2.422122, 4.010722, 20.940344], [1.332696, 5.820611, 17.39339], [1.399425, 2.162307, 17.39339], [-0.712698, 2.123781, 20.940344], [0.309999, 3.972195, 20.296327], [0.309999, 3.972195, 18.037407], [3.602797, 5.873294, 19.107533], [3.602797, 2.071098, 19.226201], [5.806169, 5.782085, 20.940344], [4.783473, 3.93367, 17.39339], [9.007719, 4.010722, 20.940344], [7.918292, 5.820611, 17.39339], [7.985022, 2.162307, 17.39339], [5.872899, 2.123781, 20.940344], [6.895596, 3.972195, 20.296327], [6.895596, 3.972195, 18.037407], [0.31, 0.17, 19.107533], [6.895595, 7.774392, 19.226201], [-4.072226, 11.485379, 20.940344], [-5.094922, 9.636964, 17.39339], [-0.870677, 9.714016, 20.940344], [-1.960103, 11.523905, 17.39339], [-1.893374, 7.865601, 17.39339], [-4.005497, 7.827075, 20.940344], [-2.9828, 9.675489, 20.296327], [-2.9828, 9.675489, 18.037407], [6.895596, 0.17, 19.107533], [0.309998, 7.774392, 19.226201], [2.51337, 11.485379, 20.940344], [1.490674, 9.636964, 17.39339], [5.71492, 9.714016, 20.940344], [4.625493, 11.523905, 17.39339], [4.692223, 7.865601, 17.39339], [2.5801, 7.827075, 20.940344], [3.602797, 9.675489, 20.296327], [3.602797, 9.675489, 18.037407]]}, "relaxed": {"symbols": ["I", "Hf", "N", "N", "Hf", "I", "I", "Hf", "N", "N", "Hf", "I", "I", "Hf", "N", "N", "Hf", "I", "I", "Hf", "N", "N", "Hf", "I", "I", "Hf", "N", "N", "Hf", "I", "I", "Hf", "N", "N", "Hf", "I", "I", "Hf", "N", "N", "Hf", "I", "I", "Hf", "N", "N", "Hf", "I", "I", "Hf", "N", "N", "Hf", "I", "I", "Hf", "N", "N", "Hf", "I", "I", "Hf", "N", "N", "Hf", "I", "I", "Hf", "N", "N", "Hf", "I", "I", "Hf", "N", "N", "Hf", "I", "Cd", "Cd", "Se", "Se", "Se", "Se", "Se", "Se", "P", "P", "Cd", "Cd", "Se", "Se", "Se", "Se", "Se", "Se", "P", "P", "Cd", "Cd", "Se", "Se", "Se", "Se", "Se", "Se", "P", "P", "Cd", "Cd", "Se", "Se", "Se", "Se", "Se", "Se", "P", "P"], "cell": [[13.171193, 0.0, 0.0], [-6.585598, 11.406588, 0.0], [0.0, 0.0, 28.173804]], "positions": [[1.519996, 9.066781, 7.0001], [3.04035, 10.529502, 9.202888], [3.546652, 8.482025, 9.609565], [3.040964, 10.529516, 11.349913], [3.546836, 8.481006, 11.755582], [1.519364, 9.059111, 13.944128], [4.052831, 6.43452, 7.000202], [5.572772, 7.896841, 9.202786], [6.078836, 5.84918, 9.610237], [5.572537, 7.895528, 11.350551], [6.079096, 5.849288, 11.757157], [4.049992, 6.429479, 13.966869], [6.585666, 3.802352, 7.000039], [8.105404, 5.264835, 9.202644], [8.612268, 3.218448, 9.610203], [8.104718, 5.265936, 11.349974], [8.611719, 3.217881, 11.757458], [6.589155, 3.803164, 13.964021], [9.118742, 1.17004, 7.000015], [10.63831, 2.632132, 9.203207], [11.145052, 0.585547, 9.610839], [10.637597, 2.632513, 11.351335], [11.145074, 0.584815, 11.758512], [9.122274, 1.165784, 13.966057], [-2.026119, 8.189573, 7.000062], [-0.5064, 9.652279, 9.201979], [0.000224, 7.604243, 9.609959], [-0.50683, 9.653701, 11.346387], [-0.000243, 7.604297, 11.752555], [-2.028161, 8.194673, 13.939683], [0.506604, 5.55721, 7.000151], [2.026871, 7.019064, 9.202481], [2.532795, 4.971602, 9.609984], [2.028531, 7.017774, 11.348134], [2.532905, 4.971652, 11.756288], [0.49752, 5.553866, 13.949678], [3.039463, 2.924912, 7.000013], [4.559482, 4.387214, 9.202623], [5.066754, 2.340098, 9.609883], [4.559365, 4.386885, 11.350001], [5.066758, 2.340512, 11.75635], [3.041701, 2.925476, 13.967934], [5.572591, 0.292748, 7.000075], [7.092773, 1.755494, 9.202515], [1.01372, 11.114355, 9.609232], [7.094207, 1.756209, 11.349046], [1.013753, 11.114192, 11.75459], [5.581777, 0.29473, 13.95366], [7.598844, 7.312106, 7.0], [-4.053358, 8.774991, 9.202327], [-3.545994, 6.727683, 9.609437], [-4.054826, 8.775402, 11.34851], [-3.546558, 6.727862, 11.754871], [7.597656, 7.317911, 13.965738], [10.131684, 4.679782, 7.000139], [-1.519965, 6.141556, 9.202402], [-1.012922, 4.093874, 9.60979], [-1.521581, 6.14004, 11.347633], [-1.014029, 4.09442, 11.756697], [10.126681, 4.682633, 13.965178], [-0.506621, 2.047487, 7.000084], [1.013054, 3.509134, 9.203129], [1.519815, 1.462029, 9.610643], [1.013517, 3.508245, 11.35087], [1.52003, 1.462549, 11.758015], [-0.5092, 2.046332, 13.969069], [-4.559171, 10.821908, 7.000015], [3.545965, 0.878357, 9.202553], [-2.533599, 10.237476, 9.608654], [3.546803, 0.879493, 11.349546], [-2.532853, 10.238007, 11.753386], [-4.555628, 10.829622, 13.960094], [5.066026, 9.944255, 7.000063], [-0.00013, 0.000313, 9.203369], [7.091198, 9.359467, 9.610412], [-0.000157, 0.000411, 11.350456], [7.092139, 9.359482, 11.757164], [5.067347, 9.941269, 13.963565], [-2.987913, 5.870221, 19.351515], [10.188401, 2.069114, 19.463938], [-0.770122, 5.770063, 21.171062], [-1.783473, 3.938229, 17.636199], [2.410109, 4.005988, 21.171558], [1.339209, 5.810689, 17.65822], [1.391484, 2.170424, 17.642693], [-0.708281, 2.135869, 21.169631], [0.310871, 3.971374, 20.537005], [0.311781, 3.971095, 18.282241], [3.600647, 5.870798, 19.350779], [3.602383, 2.071826, 19.465211], [5.815453, 5.772361, 21.170041], [4.794319, 3.937286, 17.638745], [8.995235, 4.006911, 21.167962], [7.914344, 5.804642, 17.639717], [7.973029, 2.173256, 17.638715], [5.877762, 2.135359, 21.169901], [6.894677, 3.972133, 20.535532], [6.893344, 3.971658, 18.280808], [0.30602, 0.169304, 19.350314], [6.896727, 7.773004, 19.465012], [2.521493, 0.069199, 21.170903], [-5.086029, 9.630641, 17.647867], [-0.884538, 9.71235, 21.170776], [4.613288, 0.102029, 17.64751], [-1.899704, 7.869442, 17.667916], [-4.001469, 7.838112, 21.173804], [-2.984946, 9.674602, 20.540288], [-2.987491, 9.673105, 18.288205], [6.89345, 0.170534, 19.352022], [0.310972, 7.773489, 19.4709], [9.109466, 0.069251, 21.172717], [1.501788, 9.648688, 17.661376], [5.703869, 9.71089, 21.169581], [11.207135, 0.111204, 17.641676], [4.682112, 7.879314, 17.640008], [2.586678, 7.840085, 21.170393], [3.604057, 9.676991, 20.537665], [3.605533, 9.679921, 18.28323]]}}, "notes_on_the_results": {"warnings": ["One barrier is too near zero for this method to settle the type of alignment."]}, "run_times": ["r²SCAN+rVV10 relaxation of a free sheet in VASP, on 9×9 k-points (6 atoms): 476 s on 16 vCPUs (Intel Xeon).", "r²SCAN and HSE06 bands of a free sheet in VASP, on 12×12 k-points (6 atoms): 1,284 s on 16 vCPUs (AMD EPYC).", "r²SCAN bands of a free sheet with spin–orbit coupling in VASP, on 24×24 k-points (6 atoms): 400 s on 16 vCPUs (AMD EPYC).", "r²SCAN+rVV10 relaxation of a free sheet in VASP, on 5×5 k-points (10 atoms): 875 s on 16 vCPUs (AMD EPYC).", "r²SCAN and HSE06 bands of a free sheet in VASP, on 6×6 k-points (10 atoms): 151 s on 60 vCPUs (AMD EPYC).", "r²SCAN bands of a free sheet with spin–orbit coupling in VASP, on 6×6 k-points (10 atoms): 87 s on 60 vCPUs (AMD EPYC).", "r²SCAN+rVV10 search for the stack's spacing in VASP, on 2×2 k-points (118 atoms): 1,909 s on 60 vCPUs (Intel Xeon).", "r²SCAN+rVV10 relaxation of the stack in VASP, on 2×2 k-points (118 atoms): 3,873 s on 60 vCPUs (AMD EPYC).", "r²SCAN+rVV10 energy and dipole of the stack in VASP, on 2×2 k-points (118 atoms): 3,196 s on 60 vCPUs (AMD EPYC).", "r²SCAN+rVV10 energy and dipole of the stack's lower sheet in VASP, on 2×2 k-points (78 atoms): 1,403 s on 60 vCPUs (AMD EPYC).", "r²SCAN+rVV10 energy and dipole of the stack's upper sheet in VASP, on 2×2 k-points (40 atoms): 332 s on 60 vCPUs (Intel Xeon)."]}